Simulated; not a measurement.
{"fragment": "MoO2(acac)2", "formula": "MoC10H14O6", "covered_by": "acac*, 3 in the cell, or 1.7 a nm²", "abbreviations": {"acac": "acetylacetonate, C5H7O2"}, "face": "Mo(110)", "about": "Part of a network of reactions for the thermal atomic layer deposition of Mo on itself. The slab was cut from the crystal at rev-vdW-DF2's lattice (a = 3.149 Å), and is 6.7 Å thick, with its lowest 50% of atoms held. In rev-vdW-DF2's tests of this slab with Cl, CO and an adatom, a finer k-mesh than the energies' moved an energy of adsorption by up to 0.03 eV (1.5%), a wider cell (where the site was the same) by 0.02 eV (0.8%), and more held layers by 0.02 eV (0.9%), where the percentages are of those energies' mean size. ", "method": "Plane-wave PAW DFT in our DFT code. rev-vdW-DF2 made the structures and vibrations, from starts that learned potentials proposed, and r²SCAN+rVV10, optB88-vdW and RPBE are single points on those structures. optB88-vdW is close kin to rev-vdW-DF2, so their agreement shows little. RPBE has no dispersion, so it binds large fragments too weakly, to the slab and to each other. A star marks what is adsorbed. Energies are electronic, with no zero-point energy unless they say so. PET-MAD ran with D3 dispersion. The slab is Mo100, with its lowest 50 atoms held, in a cell of 1.75 nm² by 27.5 Å, with a dipole correction. Its k-mesh is 2×2 shifted for structures and 3×3 for energies, which are extrapolated from a Gaussian smearing of 0.2 eV. Each energy had a search for lower electronic states. rev-vdW-DF2's also tested for a magnet, and the other methods have spin only where it found one. In a bond or a structure the slab's atoms are marked (s) and the layer's (l), and z is from the slab's highest atom under the layer alone. Atoms count as bonded within 1.22 times the sum of their covalent radii plus 0.1 Å, and hollows of different stacking aren't told apart. Wavenumbers are with the slab held still, so by the reduced mass the stretch of a bond to one of its atoms is too low, by up to about half where that atom is much the lighter. The layer is held still too, so the stretch of a heavy atom's bond to one of its light atoms can be several times too low. The layer's copies are spectators, and whatever the equation names is added to them. Every structure has that same count, which stay whole on the slab but are arranged anew, and its energy is taken against the layer alone, as its own search arranged it, which needn't be the lowest way. What is added can squeeze the spectators into the rest of a small cell, which can cost more than on a wide face at this coverage. Only a metal atom that is added, bare or in a complex, may bond to spectators, and not if one of its ligands is their like. Any other bond to one counts as another species, and so as another step. Whether such a layer would form, or last at a process's temperature, isn't tested here.", "the_layer_alone_in_rev-vdW-DF2": {"copies_by_their_bonds": {"C to 1 Mo (×2); C to 2 Mo; O to 2 Mo (×2)": 2, "C to 1 Mo (×3); O to 2 Mo; O to 3 Mo": 1}}, "known_errors": ["Against 9 binding energies of H, O and small molecules on Ru, Rh and Ir, derived from measurements, the mean absolute error was 0.33 eV (29% of the mean size) in rev-vdW-DF2, 0.49 (43%) in r²SCAN+rVV10, 0.33 (29%) in optB88-vdW and 0.29 (25%) in RPBE. In rev-vdW-DF2, all of them were too strong. RPBE's error is mostly that of NH₃ and two alkanes, which it binds too weakly or not at all. In rev-vdW-DF2, 7 differences between them of over 0.2 eV (0.61 on average) were 25% off, and 100% had the right sign. So rev-vdW-DF2 missed our pass mark (0.2 eV and 25%, with differences under 50% off and 85% right in sign). Trends between faces are barely tested. No measured case had a halogen, a precursor or a large ligand, or was on Mo or a compound.", "In all 26 whole reactions that were checked against tabulated enthalpies (of metal halides, carbonyls and RuO₄), all four methods put the way from the gaseous precursor to the film too far uphill, by a mean 1.6 to 1.9 eV a molecule (47% to 57% of the mean size). Their spread doesn't show this error, and how it's shared among the steps is unknown.", "That check is of clean faces. Among spectators only two values were checked, water's binding among O on Ru and CO's barrier to burning among O on Rh (with 0.44 of a layer, against the measured 0.5), and the mean absolute error was 0.18 eV (20% of the mean size) in rev-vdW-DF2, 0.33 (37%) in r²SCAN+rVV10, 0.18 (21%) in optB88-vdW and 0.27 (30%) in RPBE. These are too few for a pass.", "A lower arrangement may exist. A fragment that is no step's reactant has seldom had such a start.", "Of 161 random states and tops on covered faces, a search twice as long from another seed found one lower by over 0.1 eV for 29 (18%), by 1.12 eV at most, and only a higher one for 25. It found one for 1 of the 2 that had none.", "In 14 random cases with no spin in the narrower cells, VASP's r²SCAN+rVV10 gave the saddles' heights over their two ends within 0.008 eV of this program's on average (1.0% of their mean size), and 0.04 eV at worst."], "search": "The learned potential PET-MAD relaxed 56 starts, and then 32 changes to the lowest. The starts brought the free molecule down onto the layer or into a hole in it, or took its poses from the clean face, so a lower form may lie behind a barrier. Some were set aside, as it broke up (1 start). Another learned potential relaxed the lowest again. DFT relaxed 4 of the proposed structures.", "reaction": "MoO2(acac)2(g) → MoO2(acac)2*", "its_energy_eV": {"covered": {"rev-vdW-DF2": -5.44, "r²SCAN+rVV10": -6.17, "optB88-vdW": -5.56, "RPBE": -1.21, "range": "4.96 eV, 108% of their mean size (0.73 eV without RPBE)", "signs": "agree"}, "clean": {"rev-vdW-DF2": -6.0, "r²SCAN+rVV10": -6.67, "optB88-vdW": -5.95, "RPBE": -2.74}}, "rise_from_the_clean_face_eV": {"r²SCAN+rVV10": 0.5, "optB88-vdW": 0.39, "RPBE": 1.54, "signs": "agree"}, "entrance": "PET-MAD pressed the molecule through the layer onto the slab and lifted it off in several ways, and DFT relaxed only the highest point of the lowest one or two, with the height of its centre held and springs that keep its bonds from stretching far, which can raise it. A point whose layer then moved by over 0.8 Å is passed over, so the easiest way in may be lower. It lay 3.2 Å from the slab, and at -0.63 eV against the free molecule in rev-vdW-DF2. So no clear barrier over the gas was seen, but the potential may hide one further in. The layer moved by up to 0.6 Å in that relaxation, so a point further in may lie higher.", "in_rev-vdW-DF2": {"bonded": "Mo to 4 Mo; C to 1 Mo; C to 2 Mo; O to 1 Mo; O to 3 Mo (×2)", "bonded_on_the_clean_face": "Mo to 4 Mo; C to 1 Mo (×2); C to 3 Mo; H to 1 Mo; O to 1 Mo; O to 3 Mo (×2)", "bonds_to_the_slab_Å": {"Mo1–Mo(s)": [2.76, 2.8, 2.83, 3.3], "C8–Mo(s)": [2.31], "C10–Mo(s)": [2.43, 2.69], "O15–Mo(s)": [2.04], "O30–Mo(s)": [2.02, 2.1, 2.17], "O31–Mo(s)": [2.04, 2.13, 2.15]}, "own_bonds_Å": {"C2–C6": 1.51, "Mo1–O7": 2.08, "C6–O7": 1.28, "C6–C8": 1.42, "C8–C10": 1.48, "C10–C11": 1.53, "Mo1–O15": 2.25, "C10–O15": 1.4, "C16–C20": 1.5, "Mo1–O21": 2.06, "C20–O21": 1.29, "C20–C22": 1.4, "C22–C24": 1.4, "C24–C25": 1.5, "Mo1–O29": 2.07, "C24–O29": 1.29, "Mo1–O30": 2.14, "Mo1–O31": 2.14}, "bader_charge_e": -2.48, "bader_charges_e": {"Mo1": 1.63, "C2": 0.01, "C6": 0.75, "O7": -1.13, "C8": -0.23, "C10": 0.23, "C11": -0.0, "O15": -1.05, "C16": 0.02, "C20": 0.74, "O21": -1.12, "C22": -0.04, "C24": 0.73, "C25": 0.01, "O29": -1.11, "O30": -1.1, "O31": -1.1}, "work_function_eV": {"the_layer_alone": 3.88, "with_it": 3.46}, "wavenumbers_cm-1": "58 65 72 80 96 101 108 125 141 149 160 174 181 196 208 224 226 235 250 257 265 276 299 307 336 357 364 414 425 431 441 459 467 504 517 523 526 535 575 587 641 647 658 671 777 803 900 930 935 945 990 999 1002 1002 1011 1012 1016 1051 1154 1180 1184 1266 1333 1338 1342 1346 1375 1385 1389 1398 1413 1420 1421 1422 1429 1441 1453 1510 1524 2856 2907 2935 2941 2951 2993 3000 3012 3015 3016 3036 3039 3046 3108", "to_the_nearest_spectators_Å": ["H9–H(l) 1.98", "O29–H(l) 2.25", "H5–H(l) 2.46"], "structure_Å": "Mo1 0.00 0.00 2.06; C2 1.72 3.58 3.57; H3 1.62 3.67 4.67; H4 2.64 3.02 3.37; H5 1.79 4.58 3.13; C6 0.55 2.80 3.02; O7 0.55 1.55 3.32; C8 -0.45 3.44 2.25; H9 -0.48 4.53 2.40; C10 -1.75 2.81 1.95; C11 -2.95 3.35 2.74; H12 -2.65 3.51 3.80; H13 -3.33 4.31 2.36; H14 -3.77 2.62 2.71; O15 -1.76 1.41 1.99; C16 -2.65 -2.14 4.79; H17 -3.21 -1.25 5.12; H18 -2.48 -2.80 5.65; H19 -3.28 -2.66 4.05; C20 -1.37 -1.73 4.13; O21 -1.45 -0.73 3.32; C22 -0.19 -2.43 4.42; H23 -0.27 -3.26 5.12; C24 1.08 -2.10 3.96; C25 2.27 -2.89 4.43; H26 2.93 -3.11 3.58; H27 1.97 -3.82 4.92; H28 2.85 -2.29 5.16; O29 1.35 -1.12 3.16; O30 -0.05 -1.95 1.19; O31 1.85 0.64 1.20; Mo(s) 1.61 -1.16 0.04; Mo(s) 0.62 1.48 -0.19; Mo(s) -1.28 -1.10 -0.17; Mo(s) -2.12 1.44 -0.02; Mo(s) -0.22 3.96 0.01; Mo(s) -2.98 3.97 -0.14; Mo(s) -0.25 -3.61 -0.08; Mo(s) 3.35 1.49 -0.06; H(l) -1.86 5.88 2.80; H(l) 3.18 0.17 3.40; H(l) 4.09 5.25 2.60"}, "doubts": ["Some of these results are doubtful; see the notes after them."], "notes_on_the_results": {"doubts": ["In rev-vdW-DF2 1 of 4 starts of MoO2(acac)2* on the clean face didn't stay as they were. The lowest of those became MoO(acac)2* + O*, 0.04 eV below the given state, which may be short-lived."]}, "run_times": ["a search for a fragment's layers with the learned potential PET-MAD (212 atoms): 4,289 s on 16 vCPUs (AMD EPYC).", "anneals by molecular dynamics, and relaxations with a learned potential, and not DFT (142 atoms): 137 s on one shared H100.", "relaxations with a learned potential, and not DFT, 2 runs (142 to 173 atoms): 2 to 4 s each on one shared H100.", "rev-vdW-DF2 relaxation of a slab in our DFT code, 8 runs (142 to 173 atoms): 402 to 1,946 s each on 16 vCPUs (AMD EPYC, Intel Xeon).", "a run of our DFT code that needed more memory, 6 runs (142 to 173 atoms): 266 to 2,444 s each on 16 vCPUs (AMD EPYC, Intel Xeon).", "rev-vdW-DF2 single point on a slab in our DFT code, with a search for lower electronic states, 5 runs (142 to 173 atoms): 374 to 1,155 s each on 32 vCPUs (AMD EPYC, Intel Xeon).", "a search for a fragment's poses with the learned potential PET-MAD (131 atoms): 2,301 s on 16 vCPUs (AMD EPYC).", "a search for a fragment's poses among spectators with the learned potential PET-MAD (173 atoms): 2,228 s on 16 vCPUs (Intel Xeon).", "rev-vdW-DF2 relaxation of a slab in our DFT code (173 atoms): 3,530 s on 32 vCPUs (Intel Xeon).", "r²SCAN+rVV10 single point on a slab in our DFT code, with a search for lower electronic states, 4 runs (142 to 173 atoms): 452 to 955 s each on 16 vCPUs (AMD EPYC, Intel Xeon).", "optB88-vdW single point on a slab in our DFT code, with a search for lower electronic states, 4 runs (142 to 173 atoms): 146 to 289 s each on 16 vCPUs (AMD EPYC).", "RPBE single point on a slab in our DFT code, with a search for lower electronic states, 4 runs (142 to 173 atoms): 138 to 588 s each on 16 vCPUs (AMD EPYC, Intel Xeon).", "rev-vdW-DF2 single point on a slab in our DFT code, with a search for lower electronic states, 2 runs (142 atoms): 85 to 183 s each on 16 vCPUs (AMD EPYC, Intel Xeon).", "rev-vdW-DF2 force constants of an adsorbate by finite differences in our DFT code, 6 runs (173 atoms): 1,561 to 5,560 s each on 16 vCPUs (AMD EPYC, Intel Xeon).", "rev-vdW-DF2 relaxation with a molecule's height held in our DFT code, with the learned potential PET-MAD choosing the steps, 2 runs (173 atoms): 1,303 to 4,799 s each on 16 vCPUs (AMD EPYC, Intel Xeon)."]}